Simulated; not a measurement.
{"formula": "SrAu3Ga2", "space_group": "C2/m", "property": "plasma frequency and Fermi velocity", "method": {"name": "r²SCAN", "program": "The DFT code and BoltzTraP2 26.3.1", "known_error": "In our tests on 28 metals, its plasma frequencies missed the measured ones by 13% in the median and were mostly too high, most of all in the magnets Fe and FeSn, at 1.7 and 2.6 times the measured."}, "notes": ["BoltzTraP2 interpolated the bands from 3326 irreducible k-points. The sums over the Fermi surface are at 300 K, without spin–orbit coupling. The plasma frequency is Drude's, unscreened. All electrons are taken to have one mean free path λ, which isn't calculated. Correlations that make electrons heavier are left out."], "caution": "The crystal's structure or ground state is in some doubt; see the notes after the results.", "structure": {"cell": {"a": 17.197, "b": 4.348, "c": 10.474, "beta": 107.58}, "sites": [["Sr", "2a", 0, 0, 0], ["Sr", "4i", 0.1519, 0, 0.6963], ["Au", "2d", 0, 0.5, 0.5], ["Au", "4i", 0.0485, 0, 0.3284], ["Au", "4i", 0.2223, 0, 0.3819], ["Au", "4i", 0.3376, 0, 0.0492], ["Au", "4i", 0.3711, 0, 0.8063], ["Ga", "4i", 0.2067, 0, 0.1209], ["Ga", "4i", 0.3614, 0, 0.5516], ["Ga", "4i", 0.4744, 0, 0.2348]], "relaxed_in": "r²SCAN", "starting_structure": "a calculated one from the Alexandria database"}, "values": {"plasma_frequency_eV": 3.7, "rms_fermi_velocity_1e5_m_per_s": 5.63, "resistivity_times_mean_free_path_1e-16_ohm_m2": 21.6, "lowest_plasma_frequency_eV": 2.89, "highest_plasma_frequency_eV": 4.47, "resistivity_times_mean_free_path_along_best_axis_1e-16_ohm_m2": 14.6, "resistivity_times_mean_free_path_along_worst_axis_1e-16_ohm_m2": 32.3}, "ground_state": {"method": "r²SCAN", "program": "dft", "energy_above_hull_meV_per_atom": 27, "magnetic_order": "none"}, "notes_on_the_results": {"notes": ["The plasma frequency is 4.47 eV along b, 3.55 normal to the bc plane and 2.89 along c, with a root mean square of 3.70. On their own k-mesh, these sums have 0.34 states per eV and atom at the Fermi level.", "The resistivity times λ is 14.6 × 10⁻¹⁶ Ω m² along b, 25.3 at 6° from the normal to the bc plane and 32.3 at 6° from c, with a harmonic mean of 21.6.", "The remaining notes are on the crystal's structure and ground state.", "Another structure of this formula, one built by analogy with a form of SrAu₃Al₂, in space group Pnma, lies 12 meV per atom below the crystal."]}, "run_times": {"this_property": ["r²SCAN single point with band energies, 14 runs (18 atoms, 120 k-points): from 39 s (bands at 69 k-points) to 2.8 min (bands at 665 k-points) on 16 vCPUs, summing to 22 min.", "BoltzTraP2, band interpolation and Boltzmann transport, 4 runs (18 atoms, 10 bands): from 4 s (69 irreducible k-points) to 8 s (1,171 irreducible k-points) on 4 vCPUs (AMD EPYC), summing to 21 s.", "BoltzTraP2, band interpolation and Boltzmann transport (18 atoms, 10 bands, 3,326 irreducible k-points): 29 s on 32 vCPUs (AMD EPYC).", "Together these used 6.2 vCPU-hours."]}}